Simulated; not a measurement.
{"material": "P4/mbm Nb₃B₂(100) on Fm-3m Al(100)", "family": "joints between two conductors", "design": {"substrate": "Al", "film": "Nb3B2", "fit": 1}, "method": "One abrupt interface between two stoichiometric slabs in vacuum, at 0 K, with the film strained to the substrate. Indices are on the axes of each space group's standard setting. Each crystal was relaxed beforehand in r²SCAN+rVV10 in VASP. The learned potential PET-MAD ranked its faces and endings, and with D3 chose the arrangement, and but for magnetic metals and some other magnets set the film's thinning and inner displacements and each slab's far face, which DFT holds as they are. r²SCAN+rVV10 in our DFT code (PAW, 480 eV, dipole correction) relaxed up to 6 Å on each side of the interface, and the same atoms of each slab alone, for up to three pairs of endings. The values are those of the pair with the highest work of separation less the cost of its two cuts, which is the potential's less what the bare slabs gain in DFT.", "check_against_measurements": {"summary": "The works were compared with published values for 30 pairs. The 6 pairs of solid elements, whose values rest on estimated surface energies, were 0.27 J/m² off (root mean square), but the 24 of a metal on a carbide, nitride or boride, mostly measured as liquid drops and then raised by 28% (the median by which the solid metals' calculated surface energies exceed their liquids' measured surface tensions), were 1.3 J/m² too high on average, and their differences hardly beat predicting none (1.15 against 1.26 J/m²). The work functions of 41 faces, nearly all of elements, were 0.31 eV off, and 0.11 eV too low on average. Works between other compounds, and the distance, are unchecked. About a fifth of the library was added after this comparison: most of its magnets, ordered alloys and semimetals, every crystal of over 24 atoms, and those with Pr, Nd or a noble gas.", "properties": {"work of separation": {"bar": "missed, with an error in a change of 1.18 J/m², against a bar of 0.45 and 1.44 for predicting no change", "least_change_taken_as_resolved": "1.45 J/m²"}, "contact potential": {"bar": "missed, with an error in a change of 0.41 eV, against a bar of 0.30 and 0.82 for predicting no change", "least_change_taken_as_resolved": "0.45 eV"}}}, "warnings": ["Nothing tests how far the two crystals would react in time, or whether this interface could be grown. Other faces, endings or oxygen contents can give very different values."], "caution": "Some of these results are doubtful; see the notes after them.", "substrate": {"formula": "Al", "space_group": "Fm-3m", "lattice_lengths_A": [3.978, 3.978, 3.978], "face": "(100)", "cells_in_the_ending": 1, "outer_planes_before_relaxing": "Al, Al at 2.0 Å", "bare_work_function_eV": 4.36}, "film": {"formula": "Nb3B2", "space_group": "P4/mbm", "lattice_lengths_A": [6.195, 6.195, 3.289], "face": "(100)", "cells_in_the_ending": 1, "outer_planes_before_relaxing": "Nb, B at 0.5 Å, Nb at 1.1 Å, B at 1.8 Å", "on_the_relaxed_bare_face": "each element's outermost atom lies at a depth of 0.0 Å for Nb and 0.5 Å for B", "note": "The lattice lengths are the unstrained crystal's, and the bare levels the strained film's.", "bare_work_function_eV": 4.03}, "fit": "2 cells of Nb₃B₂(100) on 5 of Al(100), with [001] along [01-3], in 39.6 Å² and 70 atoms; the film is strained by +1.5% and −4.4% in the plane and +1.1% along its normal", "values": {"work_of_separation_J_per_m2": 3.76, "shortest_distance_across_A": 2.22, "contact_potential_eV": -0.33}, "standard_errors": {"work_of_separation_J_per_m2": 0.03, "contact_potential_eV": 0.27, "shortest_distance_across_A": 0.04}, "definitions": {"work_of_separation_J_per_m2": "The energy to part the interface into two relaxed slabs, with the film still strained.", "shortest_distance_across_A": "The shortest distance between an atom of the substrate and one of the film.", "contact_potential_eV": "The film's work function less the substrate's, on the bare faces that join.", "standard_errors": "Rough allowances for tied endings, a field in a slab, charge in r²SCAN's bands or a semimetal's gap on the k-mesh. They aren't statistical, and leave out the method's own error."}, "search": ["the learned potential PET-MAD, with D3's dispersion, relaxed 30 placings of 3 pairs of endings, and has a work of separation of 4.13 J/m² for this one", "Nb₃B₂ ends, before relaxing and in one cell of its face, in Nb, B at 0.5 Å, Nb at 1.1 Å, B at 1.8 Å"], "other_endings": ["in the same DFT with Nb₃B₂ ending in Nb, B at 0.7 Å, Nb at 1.1 Å, Nb at 2.0 Å, which ranks 0.19 J/m² behind: contact potential −0.88 eV and work of separation 3.82 J/m², with a bare work function of 3.48 eV for Nb₃B₂ and B–Al nearest across (its joined cell's furthest atom, of Al, moved 1.64 Å; less sure, for a rearranged joined cell)", "in the same DFT with Nb₃B₂ ending in B, Nb at 0.5 Å, Nb at 1.3 Å, B at 1.8 Å, which ranks 0.55 J/m² behind: contact potential +0.18 eV and work of separation 3.47 J/m², with a bare work function of 4.55 eV for Nb₃B₂ and B–Al nearest across (its joined cell's furthest atom, of Al, moved 1.50 Å; less sure, for a rearranged joined cell)", "another pair of endings ties with the first, in this ranking or in the potential's alone, so its values could have come first"], "bonding": "shortest distance across 2.22 Å (B–Al, the film's atom first); contacts within 1.17 times their covalent radii and 0.7 Å of both atoms' shortest: B–Al 10.1 per nm² at 2.22–2.26 Å, Nb–Al 45.5 per nm² at 2.69–3.00 Å", "structure": {"cell_A": [[2.813, 5.625, 0.0], [-5.625, 2.813, 0.0], [0.0, 0.0, 38.4]], "symbols": "Al Al Al Al Al Al Al Al Al Al Al Al Al Al Al Al Al Al Al Al Al Al Al Al Al Al Al Al Al Al Nb B Nb B Nb Nb B Nb B Nb Nb B Nb B Nb Nb B Nb B Nb Nb B Nb B Nb Nb B Nb B Nb Nb B Nb B Nb Nb B Nb B Nb", "substrate_atoms": 30, "positions_from_the_learned_potential_A": [[-1.41, 4.22, 7.54], [-2.82, 2.81, 9.57], [-1.41, 4.22, 11.58], [-2.8, 2.83, 13.53], [-1.66, 4.11, 15.59], [-2.1, 2.43, 17.72], [-1.41, 7.03, 7.54], [-2.82, 5.62, 9.57], [-1.41, 7.03, 11.58], [-2.84, 5.64, 13.69], [-1.06, 7.11, 15.59], [-2.95, 6.29, 17.36], [-4.22, 4.22, 7.54], [2.81, 5.62, 9.57], [-4.22, 4.22, 11.58], [-2.78, 8.4, 13.62], [-4.37, 3.71, 17.19], [1.88, 5.79, 18.79], [1.4, 4.22, 7.54], [-0.0, 2.81, 9.57], [1.41, 4.22, 11.58], [0.01, 2.79, 13.61], [1.1, 4.31, 15.56], [0.42, 2.95, 18.83], [-1.41, 1.4, 7.54], [-0.0, 5.62, 9.57], [-1.41, 1.41, 11.58], [-0.01, 5.65, 13.54], [-0.96, 1.32, 15.69], [-0.53, 5.29, 17.68], [1.4, 5.99, 30.86], [-2.07, 2.45, 30.35], [-4.37, 3.6, 30.02], [-0.91, 1.87, 29.16], [-0.47, 6.92, 28.73], [2.35, 5.51, 27.88], [-3.8, 3.32, 27.43], [-1.57, 2.2, 26.76], [-4.98, 3.9, 26.11], [-1.27, 7.32, 25.65], [1.54, 5.92, 24.77], [-2.17, 2.5, 24.3], [-4.39, 3.61, 23.67], [-1.0, 1.92, 22.99], [-0.48, 6.93, 22.53], [2.33, 5.52, 21.68], [-3.78, 3.3, 21.23], [-1.58, 2.2, 20.47], [-4.97, 3.9, 20.04], [-1.39, 7.39, 19.44], [-0.01, 3.18, 30.86], [-0.66, 5.26, 30.35], [-2.97, 6.41, 30.02], [0.5, 4.68, 29.16], [-1.88, 4.11, 28.73], [0.95, 2.7, 27.88], [-2.4, 6.13, 27.43], [-0.16, 5.01, 26.76], [-3.57, 6.72, 26.11], [-2.68, 4.51, 25.65], [0.13, 3.11, 24.77], [-0.76, 5.31, 24.3], [-2.98, 6.42, 23.67], [0.41, 4.73, 22.98], [-1.88, 4.11, 22.53], [0.93, 2.71, 21.68], [-2.37, 6.12, 21.21], [-0.16, 5.02, 20.45], [-3.56, 6.71, 20.01], [-2.79, 4.56, 19.46]], "relaxed_positions_A": [[-1.41, 4.22, 7.54], [-2.82, 2.81, 9.57], [-1.41, 4.22, 11.58], [-2.8, 2.83, 13.56], [-1.65, 4.18, 15.59], [-2.11, 2.42, 17.71], [-1.41, 7.03, 7.54], [-2.82, 5.62, 9.57], [-1.41, 7.03, 11.58], [-2.85, 5.65, 13.65], [-1.23, 7.12, 15.58], [-3.0, 6.33, 17.47], [-4.22, 4.22, 7.54], [2.81, 5.62, 9.57], [-4.22, 4.22, 11.58], [-2.77, 8.42, 13.59], [-4.45, 3.67, 17.27], [1.88, 5.77, 18.86], [1.4, 4.22, 7.54], [-0.0, 2.81, 9.57], [1.41, 4.22, 11.58], [0.0, 2.81, 13.6], [1.19, 4.28, 15.51], [0.4, 2.92, 18.89], [-1.41, 1.4, 7.54], [-0.0, 5.62, 9.57], [-1.41, 1.41, 11.58], [-0.02, 5.68, 13.56], [-1.04, 1.36, 15.61], [-0.52, 5.3, 17.67], [1.41, 5.97, 30.93], [-2.06, 2.43, 30.41], [-4.36, 3.58, 30.08], [-0.9, 1.85, 29.22], [-0.46, 6.9, 28.8], [2.36, 5.49, 27.95], [-3.79, 3.29, 27.5], [-1.56, 2.18, 26.83], [-4.97, 3.88, 26.18], [-1.26, 7.3, 25.72], [1.55, 5.9, 24.83], [-2.17, 2.48, 24.37], [-4.38, 3.59, 23.73], [-0.98, 1.89, 23.04], [-0.46, 6.9, 22.58], [2.33, 5.5, 21.73], [-3.76, 3.28, 21.28], [-1.57, 2.18, 20.55], [-4.93, 3.87, 20.07], [-1.37, 7.36, 19.5], [-0.0, 3.16, 30.93], [-0.65, 5.24, 30.41], [-2.95, 6.39, 30.08], [0.51, 4.66, 29.22], [-1.87, 4.09, 28.8], [0.96, 2.68, 27.95], [-2.39, 6.11, 27.5], [-0.15, 4.99, 26.83], [-3.56, 6.69, 26.18], [-2.67, 4.49, 25.72], [0.14, 3.08, 24.83], [-0.76, 5.29, 24.37], [-2.97, 6.4, 23.73], [0.42, 4.7, 23.04], [-1.87, 4.09, 22.58], [0.93, 2.69, 21.73], [-2.35, 6.09, 21.27], [-0.15, 5.0, 20.54], [-3.54, 6.67, 20.04], [-2.77, 4.53, 19.51]], "largest_force_eV_per_A": 0.03}, "notes_on_the_results": {"warnings": ["The joined cell has rearranged, moving an atom of Al in Al by 1.8 Å, and another search could end elsewhere."]}, "run_times": ["structure search with the learned potential PET-MAD and D3 (70 atoms): 148 s on 16 vCPUs (AMD EPYC).", "r²SCAN+rVV10 relaxation of a slab in our DFT code, 7 runs (30 to 70 atoms): 31 to 223 s each on 16 vCPUs (AMD EPYC, Intel Xeon).", "r²SCAN+rVV10 single point of a slab in our DFT code, 7 runs (30 to 70 atoms): 14 to 254 s each on 16 vCPUs (AMD EPYC, Intel Xeon)."]}